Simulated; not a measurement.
{"formula": "TaNbMo2", "space_group": "F-43m", "property": "optical response and colour of a metal", "method": {"name": "r²SCAN", "program": "dft", "known_error": "In our tests on 21 metals, its reflectance near 633 nm missed the measured one by 4 percentage points in the median, but by 19 to 28 in copper, TiN and AuAl₂, and in an earlier test by 38 in VN."}, "notes": ["The spectrum is that of independent particles, without local fields or spin–orbit coupling. The free electrons' damping isn't calculated, but taken as 0.1 eV. The transitions between bands are smeared by 0.1 eV, and their lifetimes, which would smooth peaks and dips, are left out.", "A reflectance is a flat surface's at normal incidence, and the colour is that of its mirror reflection in daylight. They and ε are means over polarisations. The film is free-standing and has that mean ε, and the sunlight is AM1.5G. The sphere is far smaller than the wavelength, and a value for a range is a mean over photon energy.", "The lowest plasmon is taken as the first energy at which ε₁ rises through zero with an ε₂ under 2, or under 5 if that zero is sharp. The strongest peak of energy loss can lie far higher. Over 8 eV ε₁ often grazes zero, so the plasmon can be many eV wide, and another zero could have counted. Its energy hasn't been tested against measurement."], "structure": {"cell": {"a": 6.433}, "sites": [["Ta", "4a", 0, 0, 0], ["Nb", "4c", 0.25, 0.25, 0.25], ["Mo", "4b", 0.5, 0.5, 0.5], ["Mo", "4d", 0.75, 0.75, 0.75]], "relaxed_in": "r²SCAN", "starting_structure": "a calculated one from the Open Quantum Materials Database"}, "values": {"unscreened_plasma_energy_of_free_electrons_eV": 8.01, "lowest_plasmon_eV": 11.31, "interband_onset_eV": null, "reflectance_percent": {"450 nm": 59, "550 nm": 60, "633 nm": 60, "650 nm": 61}, "permittivity_at_633_nm": {"ε1": -2.6, "ε2": 27}, "interband_ε2": {"0.5 eV": 38, "0.75 eV": 41, "1 eV": 27, "1.25 eV": 24, "1.5 eV": 29, "2 eV": 27, "3 eV": 22, "5 eV": 21}, "plasmonic_quality_−ε1/ε2_at_633_nm": 0.09, "colour_CIELAB": {"L*": 82, "a*": 0, "b*": 1, "C*": 1}, "sunlight_absorbed_by_an_opaque_piece_percent": 32, "daylight_through_a_10_nm_film_percent": 15, "absorption_of_a_small_sphere_in_water_um2_per_um3": {"400 to 700 nm": 10, "700 to 1350 nm": 4.0}, "mean_interband_ε2_from_800_to_2500_nm": 32}, "ground_state": {"method": "r²SCAN", "program": "dft", "energy_above_hull_meV_per_atom": 79, "magnetic_order": "none"}, "notes_on_the_results": {"notes": ["The mean ε₁ first rises through zero at 4.24 eV, but with an ε₂ of 16 that is too damped to count as a plasmon. The lowest zero that is sharp, or has little loss, is the plasmon at 11.31 eV.", "Up to 8 eV, the mean ε₂ of the transitions between bands has local peaks of 29 at 1.6 eV and 21 at 5.0 eV. It is already over 1 at 0.3 eV, the lowest energy that is looked at, so no onset is given. A clear window, in which it stays under 1 just above the plasmon, is looked for only where the plasmon lies under 5 eV.", "The absorption of a small sphere of it in water has no strong, clear peak between 0.5 and 5 eV, but rises to 25 μm² per μm³ by 5 eV. The sphere's plasmon needs ε₁ near −3.5 and a small ε₂.", "The remaining notes are on the crystal's structure and ground state.", "Another structure of this formula, one from OQMD in space group P4/mmm, lies 78 meV per atom below the crystal."]}, "run_times": {"this_property": ["r²SCAN single point with independent-particle optics (4 atoms, 1,024 k-points, 69 bands, k·p interpolation between the k-points): 44 s on 4 vCPUs (Intel Xeon)."]}}